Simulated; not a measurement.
{"formula": "Ni6GeSb", "space_group": "Pmm2", "property": "plasma frequency and Fermi velocity", "method": {"name": "r²SCAN", "program": "The DFT code and BoltzTraP2 26.3.1", "known_error": "In our tests on 28 metals, its plasma frequencies missed the measured ones by 13% in the median and were mostly too high, most of all in the magnets Fe and FeSn, at 1.7 and 2.6 times the measured."}, "notes": ["BoltzTraP2 interpolated the bands from 888 irreducible k-points. The sums over the Fermi surface are at 300 K, without spin–orbit coupling. The plasma frequency is Drude's, unscreened. All electrons are taken to have one mean free path λ, which isn't calculated. Correlations that make electrons heavier are left out."], "caution": "The crystal's structure or ground state is in some doubt; see the notes after the results.", "structure": {"cell": {"a": 4.151, "b": 5.188, "c": 4.381}, "sites": [["Ni", "1a", 0, 0, 0], ["Ni", "1d", 0.5, 0.5, 0.3651], ["Ni", "2g", 0, 0.2597, 0.5149], ["Ni", "2h", 0.5, 0.2587, 0.867], ["Ge", "1b", 0, 0.5, 0.0067], ["Sb", "1c", 0.5, 0, 0.3715]], "relaxed_in": "r²SCAN", "starting_structure": "a calculated one, made by putting other elements into a structure from the Materials Project or the Crystallography Open Database and relaxing it with the learned potential PET-OMat"}, "values": {"plasma_frequency_eV": 4.86, "rms_fermi_velocity_1e5_m_per_s": 4.12, "resistivity_times_mean_free_path_1e-16_ohm_m2": 8.91, "lowest_plasma_frequency_eV": 4.07, "highest_plasma_frequency_eV": 5.49, "resistivity_times_mean_free_path_along_best_axis_1e-16_ohm_m2": 6.93, "resistivity_times_mean_free_path_along_worst_axis_1e-16_ohm_m2": 12.9}, "ground_state": {"method": "r²SCAN", "program": "dft", "energy_above_hull_meV_per_atom": 48, "magnetic_order": "none"}, "notes_on_the_results": {"notes": ["The plasma frequency is 5.49 eV along a, 4.90 along c and 4.07 along b, with a root mean square of 4.86. On their own k-mesh, these sums have 0.63 states per eV and atom at the Fermi level.", "The resistivity times λ is 6.93 × 10⁻¹⁶ Ω m² along a, 8.71 along c and 12.9 along b, with a harmonic mean of 8.91.", "The remaining notes are on the crystal's structure and ground state.", "Another structure of this formula, one from Alexandria in space group P4/mmm, lies 24 meV per atom below the crystal."]}, "run_times": {"this_property": ["r²SCAN single point with band energies (8 atoms, 480 k-points, bands at 144 k-points): 49 s on 4 vCPUs (Intel Xeon).", "r²SCAN single point with band energies, 4 runs (8 atoms, 480 k-points): from 21 s (bands at 320 k-points) to 56 s (bands at 888 k-points) on 16 vCPUs (Intel Xeon), summing to 2.3 min.", "BoltzTraP2, band interpolation and Boltzmann transport, 3 runs (8 atoms, 8 bands): from 9 s (144 irreducible k-points) to 11 s (888 irreducible k-points) on 4 vCPUs (AMD EPYC), summing to 30 s.", "Together these used 42 vCPU-minutes."]}}